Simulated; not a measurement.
{"formula": "Co2Pd", "space_group": "Fd-3m", "property": "relaxed structure and formation energy", "method": {"name": "r²SCAN", "program": "dft", "known_error": "On magnetic metals in our tests, it missed measured formation enthalpies by 0.08 eV per atom and volumes by 2% on average. Its competing phases and elements may have used any of our builds. Put on one zero, their energies agreed within 0.13 meV per atom in nine of ten, but about one magnetic run in fifty ended in another state."}, "notes": ["A learned potential took the relaxation's first steps, and DFT finished it. No distortion of lower symmetry was looked for, except any that an order of spins or orbitals brings, so the crystal may be unstable against one.", "The hull is built from a list of measured and predicted phases of these elements, in the same method. Most of those were relaxed by a learned potential and then loosely by DFT, which in a few left the potential's cell as it was.", "In our tests the cohesive energies of 22 transition metals missed by 0.4 eV per atom on average, and a compound carries its elements' errors in proportion.", "The states at the Fermi level are averaged over about 0.1 eV.", "The formation energy is relative to ferromagnetic fcc Co (lower in r²SCAN than its usual form) and fcc Pd (ferromagnetic in r²SCAN, unlike the real metal; the moments lower that metal by about 10 meV per Pd atom).", "r²SCAN puts the magnetic metals Cr, Fe and Co too low in energy beside many of their compounds, so one that has been made can seem unstable, most of all where that element is among its competing phases. In our tests, the formation energies of CoSb, Co₂P, Zr₂Co, HfCo₂, FeGe, FeSi and Cr₃Si lay about 0.1 to 0.2 eV per atom above measured ones, but those of Pt's alloys with Cr or Fe (CrPt₃, FePt, FePt₃ and Fe₃Pt) lay about as far below.", "r²SCAN can give a metal moments that are too large, or that the real one lacks, and can choose the wrong order."], "structure": {"origin_choice": 2, "cell": {"a": 6.68}, "sites": [["Co", "16c", 0, 0, 0], ["Pd", "8b", 0.375, 0.375, 0.375]], "relaxed_in": "r²SCAN", "before_relaxation": {"source": "a calculated one from the Open Quantum Materials Database", "space_group": "Fd-3m", "origin_choice": 2, "cell": {"a": 6.703}, "sites": [["Co", "16c", 0, 0, 0], ["Pd", "8b", 0.375, 0.375, 0.375]]}}, "values": {"formation_energy_eV_per_atom": 0.019, "energy_above_hull_meV_per_atom": 32, "cohesive_energy_eV_per_atom": 4.5, "band_gap_eV": 0.0, "states_at_fermi_level_per_eV_per_atom": 0.69, "unenhanced_sommerfeld_coefficient_mJ_per_K2_per_mol_of_atoms": 1.64, "density_g_per_cm3": 10.0, "volume_Å3_per_atom": 12.42, "magnetic_order": "ferromagnetic", "kind_of_order_is_decided_in_this_method": true, "net_moment_μB_per_formula_unit": 4.19, "dimensions_of_bonding": 3, "is_polar": false, "nearest_neighbours_Å": {"Co–Co": 2.36, "Co–Pd": 2.77}, "neighbours": {"Co": "6 Co at 2.36 Å and 6 Pd at 2.77 Å [icosahedron]", "Pd": "12 Co at 2.77 Å and 4 Pd at 2.89 Å"}, "lowest_mixture_of_other_formulas": [{"formula": "CoPd2", "space_group": "I4/mmm", "share_of_atoms": 0.5, "formation_energy_eV_per_atom": -0.025, "structure_is_from": "Alexandria"}, {"formula": "Co", "share_of_atoms": 0.5}], "energy_above_that_mixture_meV_per_atom": 32}, "notes_on_the_results": {"notes": ["Another structure of this formula, one from Alexandria in space group I4/mmm, lies 33 meV per atom above the crystal."]}, "run_times": {"relaxation_and_ground_state": ["The learned potential PET-OMat, first guess at the structure, which DFT may not use (6 atoms): 12 s on 4 vCPUs (AMD EPYC).", "r²SCAN single point, 8 runs: from 5 s (6 atoms, 5×5×5 k-mesh, spin-polarised) to 61 s (12 atoms, 432 k-points, spin-polarised, light settings) on 4 vCPUs, summing to 2.8 min.", "r²SCAN single point, 2 runs (12 atoms, spin-polarised): 13 s (432 k-points, light settings) and 20 s (784 k-points) on 16 vCPUs (AMD EPYC).", "r²SCAN relaxation (6 atoms, 8×8×8 k-mesh, spin-polarised, 5 steps): 14 s on 4 vCPUs (AMD EPYC).", "r²SCAN relaxation, 2 runs (spin-polarised): 12 s (6 atoms, 8×8×8 k-mesh, 6 steps) and 17 s (12 atoms, 256 k-points, 5 steps) on 16 vCPUs (AMD EPYC).", "r²SCAN single point with band energies (6 atoms, 11×11×11 k-mesh, bands at 108 k-points, spin-polarised): 20 s on 4 vCPUs (AMD EPYC).", "Together these used 31 vCPU-minutes."]}}